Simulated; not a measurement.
{"formula": "In2SnTe", "space_group": "I-42d", "property": "electric field gradients and quadrupole couplings", "method": {"name": "r²SCAN+rVV10", "program": "dft", "known_error": "In our tests on 74 crystals, 83 quadrupole couplings of various elements lay typically 10% from the measured ones, and within 25% four times in five, though small ones can be far off."}, "notes": ["The gradients are for atoms at rest. Vzz is the tensor's principal value of largest size. A coupling is the size of eQVzz/h, for the isotope's tabulated quadrupole moment Q (Stone, IAEA, INDC(NDS)-0833, 2021).", "Spin–orbit coupling is left out, which can move the gradients at and beside In, Sn and Te. In our tests it moved some heavy elements' by next to nothing, and Bi's in Bi₂Se₃ by over half.", "The remaining notes are on the crystal's structure and ground state.", "With spin–orbit coupling a gap in r²SCAN+rVV10 is usually too narrow, so it needn't be nearer the real one than the gap without."], "caution": "The crystal's structure or ground state is in some doubt; see the notes after the results.", "values": {"sites": {"In": {"Vzz_1e21_V_per_m2": -20.3, "asymmetry": 0.45, "Vzz_axis": "at 33° to its shortest bond (to Sn)", "isotope": "115In", "quadrupole_coupling_size_MHz": 379, "highest_NQR_line_MHz": 62.2}, "Sn": {"Vzz_1e21_V_per_m2": -0.87, "asymmetry": 0.0}, "Te": {"Vzz_1e21_V_per_m2": 1.41, "asymmetry": 0.0}}}, "structure": {"cell": {"a": 6.566, "c": 13.314}, "sites": [["In", "8d", 0.2298, 0.25, 0.125], ["Sn", "4a", 0, 0, 0], ["Te", "4b", 0, 0, 0.5]], "relaxed_in": "r²SCAN+rVV10", "starting_structure": "a calculated one from the Alexandria database"}, "ground_state": {"method": "r²SCAN+rVV10", "program": "dft", "energy_above_hull_meV_per_atom": 21, "magnetic_order": "none"}, "notes_on_the_results": {"notes": ["By Löwdin's projections, In's p orbital along the axis of Vzz holds 0.74 electrons, and the two across it 0.51 each on average. These counts move charge from anions to cations, so they compare only between sites with like neighbours, and to about 0.03 electron. They can explain a change of tens of percent in a gradient, but no smaller one.", "The remaining notes are on the crystal's structure and ground state.", "In r²SCAN+rVV10, a gap as narrow as this crystal's is often half the real one, or less."]}, "run_times": {"this_property": ["r²SCAN+rVV10 single point with electric field gradients (8 atoms, 147 k-points): 13 s on 4 vCPUs (AMD EPYC).", "r²SCAN+rVV10 single point (8 atoms, 147 k-points): 16 s on 4 vCPUs (AMD EPYC).", "Together these used 1.9 vCPU-minutes."]}}